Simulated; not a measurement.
{"formula": "VO2", "space_group": "P4_2/mnm", "property": "surface energy and work function", "of": {"face": "(1 1 0)", "termination": "O, with V2O2 at 1.28 Å beneath it as cut"}, "method": {"name": "r²SCAN on a slab", "program": "dft", "known_error": "In our r²SCAN tests on four faces of Fe and Ni, work functions were 0.25 to 1.0 eV too low, and Fe's mean surface energy matched measurement; other magnets' are untested."}, "notes": ["The slab was started in the crystal's magnetic order, and no other was tried at the face.", "The surface stress is rough: in our test on one face of a metal, it went from 0.8 to 1.9 N/m with the mesh and the thickness.", "The moments are sizes, for each element's outermost atoms, however deep those lie. Each is within a sphere whose radius is about 0.4 of its atom's shortest bond, so a change in that bond at the face changes the value by that alone.", "The cut breaks 11.0 V–O (1.93 Å) bonds per nm², for the two new faces together.", "The slab's atoms weren't shaken in DFT, so any distortion that orders the orbitals at the face may have been missed. In our tests with a U on six faces whose ions have a choice of orbitals, shaking lowered two surface energies, by 12 and 23%.", "The slab is bare and stoichiometric. A learned potential (PET-OMat) chose its cut and starting positions, from which r²SCAN relaxed it. A reconstruction may have been missed, and no other thickness was tried.", "The remaining notes are on the crystal's structure and ground state.", "A measured crystal that otherwise matches it is reported with a distortion to a lower symmetry, which the calculated one lacks.", "A real form can lie above another if it is made at high pressure or temperature. DFT can also misrank two forms, as r²SCAN puts rutile above anatase, and hcp Co above bcc.", "Without a U, r²SCAN can turn an insulating oxide or halide with moments into a metal.", "r²SCAN can give a metal moments that are too large, or that the real one lacks, and can choose the wrong order."], "caution": "Some of these results are doubtful; see the notes after them.", "structure": {"cell": {"a": 4.54, "c": 2.83}, "sites": [["V", "2a", 0, 0, 0], ["O", "4f", 0.3002, 0.3002, 0]], "relaxed_in": "r²SCAN", "starting_structure": "a calculated one from the Materials Project", "slab": {"atoms": 24, "thickness_A": 12.8, "surface_cell": {"a": 2.83, "b": 6.42, "gamma": 90.0}}}, "values": {"surface_energy_J_per_m2": 0.33, "work_function_eV": 5.76, "tensile_surface_stress_averaged_over_directions_N_per_m": 2.0, "outer_atoms_move_out_from_slab_middle_A": {"O": 0.1}, "moment_within_spheres_of_topmost_atoms_μB": {"V": 0.73}, "their_moment_within_spheres_in_the_crystal_μB": {"V": 0.89}}, "measured": ["Measured on VO2 (P21/c): work function 4.81 eV."], "ground_state": {"method": "r²SCAN", "program": "dft", "energy_above_hull_meV_per_atom": 14, "magnetic_order": "ferromagnetic"}, "notes_on_the_results": {"notes": ["The atoms of so soft a crystal can stay where the learned potential left them, with forces under the limit, so the outer atoms' moves are unsure.", "In r²SCAN+U (U = 1 eV on V) the crystal has a gap of 0.46 eV. Here it's relaxed and cut without the U, since our slabs can't be started from the orbitals that it fills with one. The slab's d or f electrons may still have settled in other orbitals than the crystal's, which isn't checked directly.", "The remaining notes are on the crystal's structure and ground state.", "The crystal lies 14 meV per atom above another structure of this formula, a measured one (COD 1530870) in space group C2/m."]}, "run_times": {"this_property": ["The learned potential PET-OMat, first guess at the structure, which DFT may not use (6 atoms): 11 s on 4 vCPUs (AMD EPYC).", "The learned potential PET-OMat, screening and relaxations of candidate slabs, 3 runs (at most 96 atoms): from 22 s (1 face) to 3.7 min (12 faces) on 16 vCPUs, summing to 4.7 min.", "r²SCAN relaxation in a fixed cell, 3 runs (spin-polarised, cell with vacuum): from 1.7 min (24 atoms, 78 k-points, 7 steps) to 8.4 min (30 atoms, 56 k-points, 13 steps) on 16 vCPUs, summing to 16 min.", "r²SCAN single point, 6 runs (spin-polarised): from 18 s (6 atoms, 3,600 k-points) to 1.8 min (24 atoms, 180 k-points, cell with vacuum) on 16 vCPUs (AMD EPYC), summing to 5.7 min.", "Together these used 7.1 vCPU-hours.", "These runs were for 3 cuts of its faces together."]}}